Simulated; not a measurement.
{"formula": "ZrPd9Bi2", "space_group": "P4/mmm", "property": "relaxed structure and formation energy", "method": {"name": "r²SCAN", "program": "dft", "known_error": "On alloys and other crystals with few anions or none in our tests, it missed measured formation enthalpies by 0.05 eV per atom and volumes by 1.5% on average. Its competing phases and elements may have used any of our builds. Put on one zero, their energies agreed within 0.13 meV per atom in nine of ten, but about one magnetic run in fifty ended in another state."}, "notes": ["A learned potential took the relaxation's first steps, and DFT finished it. No distortion of lower symmetry was looked for, except any that an order of spins or orbitals brings, so the crystal may be unstable against one.", "The values with spin–orbit coupling rest on a further run, with no atom moved. All the others leave it out. In our tests on four compounds of Pb, formation energies lay 0.12 eV per atom below measured enthalpies on average without the coupling, and 0.03 below with it.", "The hull is built from a list of measured and predicted phases of these elements, in the same method. Most of those were relaxed by a learned potential and then loosely by DFT, which in a few left the potential's cell as it was.", "In our tests the cohesive energies of 22 transition metals missed by 0.4 eV per atom on average, and a compound carries its elements' errors in proportion.", "Without spin–orbit coupling, which lowers free atoms of Tl, Pb, Bi and Po, the cohesive energy is too high.", "The states at the Fermi level are averaged over about 0.1 eV.", "A label such as Pd1 counts that element's sites, in the structure's order.", "The formation energy is relative to ω-Zr (lower in r²SCAN than its usual form), fcc Pd (ferromagnetic in r²SCAN, unlike the real metal; the moments lower that metal by about 10 meV per Pd atom) and rhombohedral Bi.", "Our list of phases has no other structure of this formula, so none was compared."], "values": {"formation_energy_eV_per_atom": -0.423, "energy_above_hull_meV_per_atom": 22, "cohesive_energy_eV_per_atom": 4.35, "band_gap_eV": 0.0, "states_at_fermi_level_per_eV_per_atom": 0.63, "unenhanced_sommerfeld_coefficient_mJ_per_K2_per_mol_of_atoms": 1.49, "density_g_per_cm3": 12.06, "volume_Å3_per_atom": 16.84, "magnetic_order": "none", "formation_energy_with_spin_orbit_eV_per_atom": -0.391, "band_gap_with_spin_orbit_eV": 0.0, "states_at_fermi_level_with_spin_orbit_per_eV_per_atom": 0.54, "dimensions_of_bonding": 3, "is_polar": false, "nearest_neighbours_Å": {"Pd–Pd": 2.8, "Zr–Pd": 2.8, "Pd–Bi": 2.87}, "neighbours": {"Zr": "12 Pd (8 at 2.80 and 4 at 2.87 Å) [cuboctahedron]", "Pd1": "8 Pd at 2.80 Å and 4 Zr at 2.87 Å [cuboctahedron]", "Pd2": "8 Pd (4 at 2.87 and 4 at 2.91 Å) and 4 Bi at 2.89 Å [cuboctahedron]", "Pd3": "4 Bi at 2.87 Å and 8 Pd (4 at 2.91 and 4 at 2.93 Å) [cuboctahedron]", "Pd4": "2 Zr at 2.80 Å, 8 Pd (2 at 2.80, 4 at 2.87 and 2 at 2.93 Å) and 2 Bi at 2.95 Å [cuboctahedron]", "Bi": "12 Pd (4 at 2.87, 4 at 2.89 and 4 at 2.95 Å) [cuboctahedron]"}, "lowest_mixture_of_other_formulas": [{"formula": "Pd5Bi2", "space_group": "C2/m", "share_of_atoms": 0.583, "formation_energy_eV_per_atom": -0.256, "structure_is_from": "the Materials Project"}, {"formula": "ZrPd5", "space_group": "Cmmm", "share_of_atoms": 0.25, "formation_energy_eV_per_atom": -0.617, "structure_is_by_analogy": true}, {"formula": "ZrPd3", "space_group": "P6_3/mmc", "share_of_atoms": 0.167, "formation_energy_eV_per_atom": -0.847, "structure_is_from": "the Materials Project"}], "energy_above_that_mixture_meV_per_atom": 22}, "structure": {"cell": {"a": 4.061, "c": 12.254}, "sites": [["Zr", "1a", 0, 0, 0], ["Pd", "1c", 0.5, 0.5, 0], ["Pd", "2e", 0, 0.5, 0.5], ["Pd", "2h", 0.5, 0.5, 0.3293], ["Pd", "4i", 0, 0.5, 0.1573], ["Bi", "2g", 0, 0, 0.3323]], "relaxed_in": "r²SCAN", "before_relaxation": {"source": "a calculated one from the Alexandria database", "space_group": "P4/mmm", "cell": {"a": 4.102, "c": 12.344}, "sites": [["Zr", "1a", 0, 0, 0], ["Pd", "1c", 0.5, 0.5, 0], ["Pd", "2e", 0, 0.5, 0.5], ["Pd", "2h", 0.5, 0.5, 0.3292], ["Pd", "4i", 0, 0.5, 0.1573], ["Bi", "2g", 0, 0, 0.3323]]}}, "notes_on_the_results": {"notes": ["The relaxed crystal is itself among the listed phases, one from Alexandria.", "No lower state came from starting with parallel or opposed spins."]}, "run_times": {"relaxation_and_ground_state": ["The learned potential PET-MAD, first guess at the structure, which DFT may not use (12 atoms): 9 s on 4 vCPUs (Intel Xeon).", "r²SCAN single point, 9 runs (12 atoms): from 9 s (50 k-points, spin-polarised) to 33 s (144 k-points, spin-polarised, light settings) on 4 vCPUs, summing to 2.5 min.", "r²SCAN single point, 2 runs (24 atoms, 72 k-points, spin-polarised, light settings): 9 to 24 s each on 16 vCPUs (AMD EPYC).", "r²SCAN relaxation, 2 runs (12 atoms): 23 s (432 k-points, 4 steps) and 41 s (243 k-points, 6 steps) on 4 vCPUs.", "r²SCAN single point with band energies (12 atoms, 256 k-points, bands at 130 k-points): 8 s on 16 vCPUs (AMD EPYC).", "r²SCAN single point with density of states (12 atoms, 147 k-points, 1,176-point k-mesh for the density of states): 15 s on 16 vCPUs (Intel Xeon).", "r²SCAN+SOC single point with density of states (12 atoms, 147 k-points, 1,176-point k-mesh for the density of states): 31 s on 16 vCPUs (AMD EPYC).", "Together these used 38 vCPU-minutes."]}}